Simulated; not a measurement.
{"formula": "BaSrBiSbO6", "space_group": "R3", "property": "infrared spectrum", "method": {"name": "r²SCAN, from the harmonic vibrations at Γ and the Born charges", "program": "dft", "known_error": "In our tests of r²SCAN on 200 measured infrared and Raman lines of 41 crystals, half of the frequencies were within 1.6% and nine in ten within 7%, soft ones worst, but no intensity was compared with a measurement."}, "notes": ["By symmetry, the optical modes are 9A + 9E, seen in both Raman and infrared spectra.", "Only a few kinds of bond are examined in naming a mode's motion, so it may also stretch others.", "The lines are at their harmonic, transverse frequencies. Stability away from Γ wasn't calculated. Intensities are areas, averaged over directions and for a mole of the formula as it's written. A relative one has the largest as 100. Brackets give the direction of the field that is absorbed. Only the main shares of the kinetic energy are given.", "r²SCAN can greatly overstate the polar distortion of a salt of Pb or Bi, and the frequencies and the static permittivity may then be well off.", "The values leave out spin–orbit coupling.", "The remaining notes are on the crystal's structure and ground state.", "With spin–orbit coupling a gap in r²SCAN is usually too narrow, so it needn't be nearer the real one than the gap without."], "caution": "Some of these results are doubtful; see the notes after them.", "structure": {"cell": {"a": 6.05, "c": 14.47}, "sites": [["Ba", "3a", 0, 0, 0], ["Sr", "3a", 0, 0, 0.4884], ["Bi", "3a", 0, 0, 0.7485], ["Sb", "3a", 0, 0, 0.2491], ["O", "9b", 0.0333, 0.5758, 0.9984], ["O", "9b", 0.1036, 0.3654, 0.8382]], "relaxed_in": "r²SCAN", "starting_structure": "a calculated one from the Materials Project"}, "values": {"infrared_active_lines": 18, "strongest_line_cm-1": 322, "its_intensity_km_per_mol": 2288, "total_intensity_km_per_mol": 10306, "highest_polar_longitudinal_frequency_cm-1": 681, "lines": [{"frequency_cm-1": 56, "symmetry": "E (⊥ c)", "relative_intensity": 3, "raman_active": true, "kinetic_energy": "O 78%, Sr 16%", "motion": "turns SbO₆ groups"}, {"frequency_cm-1": 91, "symmetry": "A (∥ c)", "relative_intensity": 10, "raman_active": true, "kinetic_energy": "Sr 82%"}, {"frequency_cm-1": 104, "symmetry": "A (∥ c)", "relative_intensity": 5, "raman_active": true, "kinetic_energy": "Ba 77%"}, {"frequency_cm-1": 122, "symmetry": "E (⊥ c)", "relative_intensity": 0, "raman_active": true, "kinetic_energy": "Ba 53%, Bi 34%"}, {"frequency_cm-1": 140, "symmetry": "A (∥ c)", "relative_intensity": 26, "raman_active": true, "kinetic_energy": "Bi 53%, O 36%"}, {"frequency_cm-1": 145, "symmetry": "E (⊥ c)", "relative_intensity": 48, "raman_active": true, "kinetic_energy": "O 32%, Bi 21%, Sr 19%"}, {"frequency_cm-1": 150, "symmetry": "E (⊥ c)", "relative_intensity": 33, "raman_active": true, "kinetic_energy": "Sr 42%, O 39%"}, {"frequency_cm-1": 221, "symmetry": "A (∥ c)", "relative_intensity": 0, "raman_active": true, "kinetic_energy": "O 100%", "motion": "turns SbO₆ groups"}, {"frequency_cm-1": 223, "symmetry": "E (⊥ c)", "relative_intensity": 3, "raman_active": true, "kinetic_energy": "O 83%", "motion": "bends SbO₆ groups"}, {"frequency_cm-1": 281, "symmetry": "A (∥ c)", "relative_intensity": 4, "raman_active": true, "kinetic_energy": "O 99%", "motion": "bends SbO₆ groups"}, {"frequency_cm-1": 302, "symmetry": "A (∥ c)", "relative_intensity": 32, "raman_active": true, "kinetic_energy": "Sb 57%, O 40%", "motion": "bends SbO₆ groups"}, {"frequency_cm-1": 322, "symmetry": "E (⊥ c)", "relative_intensity": 100, "raman_active": true, "kinetic_energy": "O 57%, Sb 41%", "motion": "bends SbO₆ groups"}, {"frequency_cm-1": 339, "symmetry": "A (∥ c)", "relative_intensity": 0, "raman_active": true, "kinetic_energy": "O 98%", "motion": "bends SbO₆ groups"}, {"frequency_cm-1": 373, "symmetry": "E (⊥ c)", "relative_intensity": 0, "raman_active": true, "kinetic_energy": "O 100%", "motion": "bends SbO₆ groups"}, {"frequency_cm-1": 510, "symmetry": "A (∥ c)", "relative_intensity": 64, "raman_active": true, "kinetic_energy": "O 94%", "motion": "stretches Sb–O antisymmetrically"}, {"frequency_cm-1": 510, "symmetry": "E (⊥ c)", "relative_intensity": 93, "raman_active": true, "kinetic_energy": "O 96%", "motion": "stretches Sb–O antisymmetrically"}, {"frequency_cm-1": 528, "symmetry": "E (⊥ c)", "relative_intensity": 28, "raman_active": true, "kinetic_energy": "O 98%", "motion": "stretches Sb–O antisymmetrically"}, {"frequency_cm-1": 680, "symmetry": "A (∥ c)", "relative_intensity": 0, "raman_active": true, "kinetic_energy": "O 100%", "motion": "stretches Sb–O symmetrically"}]}, "ground_state": {"method": "r²SCAN", "program": "dft", "energy_above_hull_meV_per_atom": 21, "magnetic_order": "none"}, "notes_on_the_results": {"notes": ["The second strongest line, at 510 cm⁻¹, is 93% as strong as the strongest, so a small error could make them change places.", "The Born charges, as means over directions and each element's atoms, are 2.71 for Ba, 2.52 for Sr, 4.80 for Bi, 5.69 for Sb and −2.62 for O. A line's dipole needn't follow from the mean Born charges, since their principal values run from −4.24 to −1.70 for O.", "The remaining notes are on the crystal's structure and ground state.", "Without spin–orbit coupling, a wide gap in r²SCAN of an oxide of Bi is typically within about 10% of the measured edge of absorption."]}, "run_times": {"this_property": ["r²SCAN DFPT Γ-point phonons, permittivity and Born charges with their ground state (10 atoms, 4×4×4 k-mesh, further k-points of its own for the field's response): 22 s on 16 vCPUs (AMD EPYC)."]}}